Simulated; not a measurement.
{"formula": "Er2Ni3B6", "space_group": "Cmmm", "property": "plasma frequency and Fermi velocity", "method": {"name": "r²SCAN", "program": "Our DFT code and BoltzTraP2 26.3.1", "known_error": "In our tests on 28 metals, its plasma frequencies missed the measured ones by 13% in the median and were mostly too high, most of all in the magnets Fe and FeSn, at 1.7 and 2.6 times the measured."}, "notes": ["BoltzTraP2 interpolated the bands from 765 irreducible k-points. The sums over the Fermi surface are at 300 K, without spin–orbit coupling. The plasma frequency is Drude's, unscreened. All electrons are taken to have one mean free path λ, which isn't calculated. Correlations that make electrons heavier are left out.", "These are the figures of the magnetic order that is given, and can change much with that order.", "The remaining notes are on the crystal's structure and ground state.", "Er is calculated as trivalent, with its 4f electrons held in the core, so their moment and levels are left out. Its PAW file is pslibrary's, regenerated with an added f projector that was set by agreement with VASP."], "caution": "The crystal's structure or ground state is in some doubt; see the notes after the results.", "structure": {"cell": {"a": 7.652, "b": 8.588, "c": 3.433}, "sites": [["Er", "4i", 0, 0.2246, 0], ["Ni", "2c", 0.5, 0, 0.5], ["Ni", "4g", 0.2735, 0, 0], ["B", "4h", 0.1128, 0, 0.5], ["B", "8q", 0.2339, 0.3504, 0.5]], "relaxed_in": "r²SCAN", "starting_structure": "a calculated one from the Materials Project"}, "values": {"plasma_frequency_eV": 3.35, "rms_fermi_velocity_1e5_m_per_s": 3.71, "resistivity_times_mean_free_path_1e-16_ohm_m2": 18.1, "lowest_plasma_frequency_eV": 2.76, "highest_plasma_frequency_eV": 3.66, "resistivity_times_mean_free_path_along_best_axis_1e-16_ohm_m2": 15.5, "resistivity_times_mean_free_path_along_worst_axis_1e-16_ohm_m2": 24.3, "spin_polarisation_of_current_percent": 8}, "ground_state": {"method": "r²SCAN", "program": "our DFT code", "energy_above_hull_meV_per_atom": 0, "magnetic_order_without_4f_moments": "ferromagnetic"}, "notes_on_the_results": {"notes": ["The plasma frequency is 3.66 eV along c, 3.55 along b and 2.76 along a, with a root mean square of 3.35.", "The resistivity times λ is 15.5 × 10⁻¹⁶ Ω m² along b, 16.8 along c and 24.3 along a, with a harmonic mean of 18.1.", "The mean plasma frequency is 2.46 eV for the majority spin and 2.27 eV for the minority spin, which add in squares. In these sums the two spins have 0.19 and 0.13 states per eV and atom, with root-mean-square velocities of 3.53 and 3.97 × 10⁵ m/s. With one relaxation time, the current's spin polarisation is 8%, in favour of the majority spin.", "The remaining notes are on the crystal's structure and ground state.", "DFT often gives a metal weak moments, outside its 4f shells, that the real one lacks, so this one's may not be real."]}, "run_times": {"this_property": ["Our DFT code, r²SCAN single point with band energies, 5 runs (11 atoms, 768 k-points, spin-polarised): from 17 s (bands at 118 k-points) to 27 s (bands at 765 k-points) on 16 vCPUs (AMD EPYC), summing to 1.9 min.", "BoltzTraP2, band interpolation and Boltzmann transport, 3 runs (11 atoms, 10 bands): from 8 s (118 irreducible k-points) to 9 s (765 irreducible k-points) on 4 vCPUs (AMD EPYC), summing to 25 s.", "Together these used 31 vCPU-minutes."]}}